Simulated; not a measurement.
{"formula": "WMn2P12", "space_group": "C2/c", "property": "refractive index and optical absorption", "method": {"name": "r²SCAN by independent particles, moved to HSE06's gap, without excitons, local fields, phonons or spin–orbit coupling", "program": "dft"}, "notes": ["The onsets share the error of HSE06's gap. In our tests on eight compounds of Cr, Fe, Co or Ni without moments, HSE06's gap was always wider than the measured one, by 0.5 to 2.3 eV, about as much as it lay above plain r²SCAN's.", "Coordinates of k are in the reciprocal axes of the conventional cell."], "caution": "Some of these results are doubtful; see the notes after them.", "values": {"refractive_index_at_long_wavelengths": 4.15, "electronic_permittivity": 17.2, "refractive_index_at_589_nm": 4.78, "refractive_index_at_589_nm_by_polarisation": {"at 49° from c": 4.59, "along b": 4.82, "at 23° from a": 4.91}, "birefringence_at_long_wavelengths": 0.082, "birefringence_at_589_nm": 0.316, "abbe_number": null, "onset_of_direct_absorption_at_1_per_μm_eV": 1.07, "onset_above_band_gap_eV": 0.53, "onset_of_direct_absorption_at_10_per_μm_eV": 1.92, "direct_absorption_at_589_nm_per_μm": 17, "efficiency_of_an_ideal_solar_cell_0.5_μm_thick_by_direct_absorption_percent": 11.1}, "structure": {"cell": {"a": 15.976, "b": 5.715, "c": 10.56, "beta": 115.95}, "sites": [["W", "4e", 0, 0.1957, 0.25], ["Mn", "8f", 0.1805, 0.3091, 0.0457], ["P", "8f", 0.0332, 0.4557, 0.9261], ["P", "8f", 0.0617, 0.1403, 0.6669], ["P", "8f", 0.1162, 0.0525, 0.5037], ["P", "8f", 0.1528, 0.3248, 0.241], ["P", "8f", 0.1783, 0.3239, 0.8366], ["P", "8f", 0.2271, 0.3233, 0.5752]], "relaxed_in": "r²SCAN", "starting_structure": "a calculated one from the Materials Project"}, "ground_state": {"method": "r²SCAN", "program": "dft", "energy_above_hull_meV_per_atom": 5, "magnetic_order": "none"}, "notes_on_the_results": {"notes": ["The shift to HSE06's gap, of 0.50 eV, is probably set by d or f levels. It would then be false for the other transitions, and this spectrum far from the real one.", "Every transition is moved up by 0.50 eV, which makes the least direct gap 0.98 eV, as in HSE06. The band gap in HSE06 is 0.54 eV, and without phonons nothing is absorbed between the two.", "The transition across r²SCAN's least direct gap, at a point near k = (0.63, 0.42, 0.23), is forbidden or nearly so: its Kane energy 2|p|²/m is under 0.01 eV. The first transition at that point whose mean Kane energy is 1 eV or more lies 2.21 eV higher.", "Some polarisation reaches 1 per μm at 1.03 eV, and at 1.12 eV all of them do, a spread of 0.09 eV. The first polarisation lies along b and the last at 8° from a, 90° apart.", "Up to 8 eV, the mean ε₂, smoothed, has a peak of 25 at 4.9 eV.", "Light of 589 nm lies above the direct gap, so the index there is the real part of a complex one, which we haven't tested and which can change fast with the wavelength. The mean index doesn't rise from 656 nm to 486, where it is 4.86 and 4.84, so it has no Abbe number.", "Sunlight (AM1.5G) offers 65.5 mA/cm² above the band gap of 0.54 eV, of which a film 500 nm thick on a mirror, with no reflection at its front, absorbs 45.6 by direct transitions. With only the radiative loss of a perfect absorber with that gap, a film's efficiency would be 11.1%. With so indirect a gap a real film also absorbs with a phonon's help, as silicon does, and could be far more efficient. That is as uncertain as the absorption near the edge.", "The shift exceeds the gap that it corrects, so the strength of the absorption near the edge is uncertain. If p, d or f levels of W form a band edge, spin–orbit coupling mixes them, which can brighten a weak or forbidden transition, though not one that parity forbids, and can shrink the spread between polarisations.", "The remaining notes are on the crystal's structure and ground state.", "In r²SCAN, a gap as narrow as this crystal's is often half the real one, or less."], "on_the_method": {"known_error": "In our test on pyrite, in which so large a shift was set by d levels, this method put the edge of absorption over 1 eV too high."}}, "run_times": {"this_property": ["HSE06 single point with band energies, 4 runs (30 atoms, 36 k-points): from 57 s (bands at 2 k-points) to 1.9 min (bands at 15 k-points) on 16 vCPUs (AMD EPYC), summing to 5.3 min.", "r²SCAN single point with independent-particle optics, 2 runs (30 atoms, 72 k-points): 16 s (1 k-point for the optics, 65 empty bands) and 16 min (122 empty bands) on 16 vCPUs (AMD EPYC).", "Together these used 5.8 vCPU-hours."]}}